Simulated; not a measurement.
{"material": "amorphous SiO₂/largely crystalline HfO₂ with an oxide layer of 75% Tc and 25% Na", "family": "dipole layers between amorphous silica and largely crystalline hafnia", "design": {"dopant": "Na", "codopant": "Tc", "share": 75}, "added_cations_1e14_per_cm2": {"Na": 1.81, "Tc": 5.44}, "method": "Learned potentials made this structure. NEP89 quenched the two films, and PET-MAD relaxed them, and then, with every mass set to 25 u, melted the middle of the stack at 5000 K, held it at 3200 K for 4.5 ps, cooled it to 1400 K in 9 ps and then to 100 K, and relaxed it. r²SCAN at 500 eV (PAW, Γ point, dipole correction) then relaxed it for up to 12 steps, towards 0.12 eV/Å. Atoms tagged 0 stayed where the potentials put them, and those tagged 2 moved as one body. The undoped stacks' and crystalline oxides' values were calculated beforehand in the DFT code, with the same PAW files. A threshold shift is the vacuum step of a blank, which is the same stack with a layer of HfO₂, less this stack's. In trials with Tc alone, no chain of bonds joined the silica to the hafnia in 8 of 11 cells. The shift of such a cell is that of two separate faces with the oxide between them, and not of a bonded gate stack.", "check_against_measurements": "This method missed its check: for six elements, differences between mean shifts were 0.32 V off, where 0.25 was allowed and predicting no change gives 0.44. That supports a large change's direction, and not its size. The other quantities are unchecked. No measured shift was compared for Na. No measured shift was compared for Tc.", "limits": "There is no silicon channel, gate metal or fixed charge, and the layer was put at the interface by hand. The potentials have no explicit long-range electrostatics. PET-MAD's energies favour large dipoles more than r²SCAN's do, so it probably exaggerates differences between layers. The slab's free faces can set its gap. The melt's height is fixed by an assumed volume for each oxide, which the added thickness mostly repeats.", "note": "This is one small glass. Its step scatters from glass to glass by 0.6 to 1.2 V, depending on the layer, so only the mean of many is a prediction. A state's shares are as the DFT code divides it among the atoms, and another division would give other shares.", "zero_of_the_shifts": "The blank only adds HfO₂ to HfO₂, which should shift nothing, yet its vacuum step lies 0.26 ± 0.05 V from that of the stack with no layer, for an unknown cause. So the zero of these shifts is unsure by about that much, and those from the blank were mostly more negative than the measured ones.", "r2SCAN": {"vacuum_step_hafnia_less_silica_eV": -0.256, "slab_gap_eV": 0.755, "highest_filled_state_shares": {"O": 0.95, "Si": 0.0, "Hf": 0.05, "Na": 0.0, "Tc": 0.0}, "lowest_empty_state_shares": {"O": 0.48, "Si": 0.02, "Hf": 0.0, "Na": 0.0, "Tc": 0.5}, "threshold_shift_V": -1.315, "largest_force_left_eV_per_angstrom": 0.774, "dopants": {"Na": {"effective_coordination_number": 4.44, "oxygen_bond_angstrom": 2.396, "share_of_its_oxygens_on_Si": 0.0, "share_of_its_oxygens_on_Hf": 0.4}, "Tc": {"effective_coordination_number": 4.0, "oxygen_bond_angstrom": 1.725, "share_of_its_oxygens_on_Si": 0.16, "share_of_its_oxygens_on_Hf": 0.24}}, "Si_O_Si_bridges": 46, "oxygens_on_one_Si": 4, "O_O_bonds": 0}, "structure_from_the_learned_potentials": {"cell_angstrom": [10.5, 10.5, 31.0], "elements": "O Si Si O O Si Si O O Si O O O O O O Si Si O O O O O Si O O O O O Si O O Si Si Si O O O O O Si O Si O O Si O Si O O O O O O Si Si Si O Si O Si O O O O O Si Si Si O O O O O O O Hf O O Hf Hf O Hf O Hf O O Hf O O O Hf O O Hf O Hf O O Hf O O O O Hf O O O Hf Hf O O O Hf O Hf O Hf O O O Hf O Hf O Hf O O O Hf O O Hf O O Hf O Hf O O O Hf O O O O O Na O O Na O Tc O Tc O O Tc O O O O O Tc O O O O O Tc Tc O O O", "tags": "011101101001001000001100111100000101100011010011010001100011010011011000122121121211212112122221111211222212211222212111211221121211122122112122111111111111111111111111111111", "positions_angstrom": [[3.617, 1.126, 7.214], [0.463, 1.118, 11.494], [8.108, 1.052, 11.726], [8.091, 0.906, 10.11], [2.63, 7.328, 5.387], [6.908, 5.86, 11.569], [3.28, 1.764, 11.294], [6.095, 4.151, 5.624], [6.829, 1.892, 12.229], [1.507, 3.139, 6.01], [9.418, 0.23, 5.841], [1.909, 8.176, 9.85], [2.141, 4.634, 5.771], [0.182, 6.115, 5.833], [6.164, 2.95, 9.986], [10.441, 2.784, 5.678], [6.279, 2.517, 5.814], [1.749, 6.162, 6.163], [7.219, 9.412, 6.693], [8.988, 1.961, 7.764], [3.125, 9.17, 13.282], [0.796, 9.018, 14.53], [2.459, 2.173, 5.113], [8.832, 9.543, 6.794], [6.416, 4.461, 12.176], [4.475, 8.46, 10.928], [9.813, 7.933, 10.533], [5.687, 9.285, 13.122], [9.32, 8.074, 6.398], [2.61, 7.685, 8.483], [4.846, 8.746, 6.154], [6.202, 2.205, 7.413], [6.778, 5.261, 6.615], [1.52, 9.047, 13.066], [9.443, 6.507, 6.769], [0.162, 1.076, 9.88], [4.041, 0.41, 11.704], [1.699, 2.822, 7.605], [9.465, 6.393, 8.401], [7.808, 2.2, 5.363], [0.862, 7.447, 10.842], [5.868, 6.309, 10.438], [3.26, 8.761, 5.93], [0.524, 5.879, 10.472], [5.09, 1.649, 5.098], [9.194, 1.832, 6.139], [3.015, 1.643, 9.71], [4.378, 9.431, 12.231], [9.324, 9.931, 8.292], [8.336, 5.697, 10.823], [3.969, 6.852, 8.796], [2.619, 8.9, 7.408], [6.53, 4.688, 8.114], [0.82, 10.147, 12.121], [5.906, 3.06, 11.571], [3.077, 2.262, 8.241], [6.088, 8.315, 7.06], [6.265, 6.781, 6.57], [9.523, 6.392, 9.993], [1.778, 1.991, 11.882], [3.602, 1.123, 5.583], [4.302, 2.921, 11.798], [8.343, 5.433, 6.27], [1.749, 6.509, 7.771], [9.566, 1.664, 12.131], [1.338, 7.607, 12.363], [5.746, 3.326, 8.492], [9.286, 0.889, 8.995], [5.094, 7.521, 9.76], [5.972, 8.356, 8.693], [3.092, 10.142, 5.08], [4.138, 3.494, 8.341], [3.742, 0.908, 20.328], [0.282, 7.907, 23.896], [0.331, 9.658, 25.851], [9.417, 9.603, 21.992], [1.696, 9.656, 24.376], [6.597, 7.915, 20.364], [3.932, 6.143, 18.49], [6.945, 2.65, 24.395], [2.631, 9.637, 20.608], [5.534, 0.904, 23.906], [7.963, 2.85, 20.555], [1.431, 2.72, 22.214], [9.537, 4.401, 25.487], [9.432, 2.768, 21.986], [8.389, 9.654, 25.916], [0.059, 4.48, 21.73], [6.604, 4.436, 20.408], [8.057, 4.4, 24.108], [4.152, 6.157, 22.009], [6.945, 6.151, 24.394], [3.132, 9.654, 25.91], [8.391, 6.154, 25.916], [1.696, 2.656, 24.373], [6.688, 9.704, 22.245], [5.238, 7.936, 21.816], [4.139, 2.609, 22.095], [2.467, 0.717, 16.09], [6.948, 9.652, 24.39], [1.405, 9.629, 22.23], [4.113, 9.672, 22.122], [5.575, 2.65, 25.867], [5.53, 4.399, 23.908], [1.695, 6.156, 24.376], [2.811, 7.907, 24.092], [1.461, 6.139, 22.216], [8.06, 7.902, 24.103], [9.535, 7.903, 25.486], [5.207, 4.369, 21.814], [6.676, 6.183, 22.27], [5.531, 7.895, 23.908], [8.39, 2.65, 25.92], [9.537, 0.903, 25.485], [5.576, 6.148, 25.867], [7.823, 6.194, 20.561], [0.28, 4.405, 23.895], [5.204, 0.861, 21.788], [1.378, 7.83, 20.247], [7.569, 1.15, 16.437], [0.332, 2.656, 25.852], [2.653, 2.645, 20.589], [6.684, 2.515, 22.136], [4.278, 4.404, 25.488], [5.575, 9.652, 25.857], [2.759, 6.182, 20.522], [9.301, 3.402, 17.015], [2.814, 0.904, 24.09], [9.377, 6.143, 21.996], [4.279, 7.903, 25.488], [9.112, 4.491, 20.093], [7.416, 8.833, 15.037], [10.402, 0.924, 21.771], [2.81, 4.408, 24.092], [0.331, 6.154, 25.853], [7.94, 9.523, 20.577], [0.285, 0.91, 23.894], [4.28, 0.903, 25.487], [1.216, 0.923, 20.294], [1.343, 4.517, 20.159], [8.062, 0.902, 24.1], [0.028, 7.861, 21.728], [3.133, 2.655, 25.903], [3.133, 6.157, 25.908], [3.802, 4.324, 20.326], [5.388, 4.492, 16.808], [2.418, 2.389, 18.352], [4.378, 9.245, 15.662], [8.799, 0.945, 20.382], [5.351, 7.21, 16.348], [0.11, 4.604, 18.288], [6.831, 6.978, 12.756], [6.698, 0.667, 18.18], [6.89, 6.156, 18.439], [1.87, 0.863, 17.673], [0.192, 0.867, 17.545], [3.831, 7.989, 20.319], [8.644, 2.426, 15.774], [5.223, 0.318, 17.424], [7.092, 2.334, 18.649], [7.767, 3.413, 14.73], [0.35, 6.309, 15.709], [0.02, 8.501, 17.268], [7.57, 8.583, 13.394], [9.887, 1.702, 14.895], [7.787, 9.811, 18.328], [9.086, 7.849, 20.185], [2.53, 7.82, 16.404], [2.443, 9.901, 18.441], [5.393, 5.998, 17.556], [0.894, 7.885, 15.984], [9.102, 7.894, 13.298], [8.057, 10.092, 12.462], [6.253, 0.371, 19.99]]}, "structure_after_r2SCAN": {"cell_angstrom": [10.5, 10.5, 31.0], "elements": "O Si Si O O Si Si O O Si O O O O O O Si Si O O O O O Si O O O O O Si O O Si Si Si O O O O O Si O Si O O Si O Si O O O O O O Si Si Si O Si O Si O O O O O Si Si Si O O O O O O O Hf O O Hf Hf O Hf O Hf O O Hf O O O Hf O O Hf O Hf O O Hf O O O O Hf O O O Hf Hf O O O Hf O Hf O Hf O O O Hf O Hf O Hf O O O Hf O O Hf O O Hf O Hf O O O Hf O O O O O Na O O Na O Tc O Tc O O Tc O O O O O Tc O O O O O Tc Tc O O O", "tags": "011101101001001000001100111100000101100011010011010001100011010011011000122121121211212112122221111211222212211222212111211221121211122122112122111111111111111111111111111111", "positions_angstrom": [[3.617, 1.126, 7.214], [0.48, 1.06, 11.529], [8.133, 1.088, 11.707], [8.103, 0.983, 10.091], [2.63, 7.328, 5.387], [6.927, 5.86, 11.576], [3.309, 1.742, 11.286], [6.095, 4.151, 5.624], [6.857, 1.912, 12.234], [1.507, 3.139, 6.01], [9.418, 0.23, 5.841], [1.901, 8.157, 9.851], [2.141, 4.634, 5.771], [0.182, 6.115, 5.833], [6.161, 2.962, 9.988], [10.441, 2.784, 5.678], [6.279, 2.517, 5.814], [1.749, 6.162, 6.163], [7.219, 9.412, 6.693], [8.988, 1.961, 7.764], [3.146, 9.159, 13.179], [0.962, 8.887, 14.608], [2.459, 2.173, 5.113], [8.832, 9.543, 6.794], [6.416, 4.467, 12.184], [4.483, 8.438, 10.899], [9.817, 7.893, 10.538], [5.752, 9.28, 13.028], [9.32, 8.074, 6.398], [2.61, 7.685, 8.483], [4.846, 8.746, 6.154], [6.202, 2.205, 7.413], [6.778, 5.261, 6.615], [1.552, 8.99, 13.081], [9.443, 6.507, 6.769], [0.171, 1.028, 9.906], [4.126, 0.404, 11.631], [1.699, 2.822, 7.605], [9.465, 6.393, 8.401], [7.808, 2.2, 5.363], [0.866, 7.414, 10.848], [5.908, 6.305, 10.417], [3.26, 8.761, 5.93], [0.533, 5.85, 10.456], [5.09, 1.649, 5.098], [9.194, 1.832, 6.139], [3.018, 1.646, 9.704], [4.404, 9.422, 12.182], [9.324, 9.931, 8.292], [8.346, 5.652, 10.815], [3.969, 6.852, 8.796], [2.619, 8.9, 7.408], [6.53, 4.688, 8.114], [0.782, 10.082, 12.171], [5.912, 3.064, 11.576], [3.077, 2.262, 8.241], [6.088, 8.315, 7.06], [6.265, 6.781, 6.57], [9.528, 6.358, 9.992], [1.812, 1.91, 11.892], [3.602, 1.123, 5.583], [4.31, 2.913, 11.801], [8.343, 5.433, 6.27], [1.749, 6.509, 7.771], [9.595, 1.642, 12.166], [1.335, 7.557, 12.369], [5.746, 3.326, 8.492], [9.303, 0.891, 8.998], [5.107, 7.501, 9.751], [5.972, 8.356, 8.693], [3.092, 10.142, 5.08], [4.138, 3.494, 8.341], [5.174, 1.077, 20.446], [1.667, 8.053, 24.033], [1.716, 9.805, 25.988], [10.805, 9.751, 22.146], [3.082, 9.803, 24.513], [8.058, 8.014, 20.475], [4.314, 6.231, 18.484], [8.33, 2.796, 24.532], [4.054, 9.77, 20.714], [6.919, 1.051, 24.043], [9.401, 2.978, 20.708], [2.815, 2.822, 22.347], [10.922, 4.547, 25.624], [10.82, 2.896, 22.141], [9.774, 9.8, 26.053], [1.466, 4.606, 21.895], [8.088, 4.593, 20.55], [9.442, 4.546, 24.245], [5.544, 6.311, 22.118], [8.33, 6.297, 24.531], [4.517, 9.801, 26.048], [9.776, 6.3, 26.053], [3.081, 2.802, 24.511], [8.076, 9.86, 22.333], [6.645, 8.066, 21.909], [5.526, 2.799, 22.237], [3.526, 1.037, 16.356], [8.334, 9.798, 24.527], [2.796, 9.821, 22.339], [5.506, 9.796, 22.211], [6.96, 2.796, 26.004], [6.915, 4.546, 24.045], [3.08, 6.303, 24.513], [4.196, 8.053, 24.229], [2.824, 6.293, 22.348], [9.445, 8.048, 24.24], [10.92, 8.049, 25.623], [6.63, 4.545, 21.924], [8.056, 6.325, 22.411], [6.916, 8.042, 24.045], [9.775, 2.796, 26.057], [10.923, 1.05, 25.622], [6.961, 6.295, 26.004], [9.297, 6.317, 20.806], [1.665, 4.552, 24.032], [6.573, 1.033, 21.955], [2.797, 8.022, 20.424], [9.07, 1.192, 16.526], [1.718, 2.802, 25.989], [4.078, 2.836, 20.739], [8.076, 2.658, 22.255], [5.664, 4.55, 25.626], [6.96, 9.799, 25.994], [4.117, 6.328, 20.647], [10.817, 3.52, 16.766], [4.199, 1.051, 24.227], [10.758, 6.283, 22.195], [5.664, 8.049, 25.626], [10.57, 4.629, 20.234], [7.501, 9.02, 14.941], [11.837, 1.059, 21.902], [4.195, 4.555, 24.229], [1.716, 6.3, 25.99], [9.371, 9.658, 20.722], [1.67, 1.056, 24.031], [5.665, 1.049, 25.624], [2.638, 1.074, 20.377], [2.773, 4.608, 20.373], [9.447, 1.049, 24.237], [1.445, 8.021, 21.89], [4.518, 2.802, 26.04], [4.518, 6.303, 26.045], [5.27, 4.496, 20.392], [5.827, 4.931, 16.498], [3.665, 2.654, 18.549], [5.205, 9.74, 16.525], [10.244, 1.068, 20.496], [5.928, 7.646, 16.647], [1.627, 4.612, 18.357], [6.877, 6.98, 12.75], [8.154, 0.91, 18.353], [7.187, 6.136, 18.562], [3.039, 1.116, 17.978], [1.357, 1.157, 17.936], [5.279, 8.112, 20.358], [10.079, 2.413, 15.694], [6.663, 0.776, 17.569], [8.702, 2.554, 18.66], [9.088, 3.265, 14.643], [1.248, 6.504, 16.378], [1.024, 8.978, 17.493], [7.604, 8.636, 13.33], [11.244, 1.59, 14.796], [9.061, 9.939, 18.432], [10.53, 7.987, 20.343], [3.309, 8.324, 16.137], [3.777, 10.105, 18.551], [5.826, 6.224, 17.561], [1.63, 8.145, 16.183], [9.116, 7.915, 13.266], [8.089, 10.072, 12.312], [7.685, 0.705, 20.118]]}, "run_times": ["melt and quench of 2 cells with the learned potential PET-MAD, 64 runs (174 atoms): 2,402 to 5,936 s each on 4 vCPUs (AMD EPYC, Intel Xeon).", "r²SCAN relaxation, 128 runs (174 atoms): 200 to 1,229 s each on 16 vCPUs (AMD EPYC, Intel Xeon).", "HSE06 single point, 3 runs (174 atoms): 1,116 to 1,695 s each on 16 vCPUs (Intel Xeon)."]}